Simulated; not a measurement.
{"formula": "Sr2Ca3Ge4", "space_group": "P2_1/c", "property": "Bader charges", "method": {"name": "r²SCAN, with Bader's analysis of the density", "program": "our DFT code", "known_error": "In our tests on over 100 crystals, our DFT code's and VASP's mean charges of an element differed by 0.01 e in the median, and by about 0.3 e at most, in perchlorates, where our DFT code's match a calculation with all the electrons."}, "notes": ["Sites are numbered by element in the order of the structure's list, and are given only where an element's atoms differ by 0.05 e or more.", "A Bader charge is not an oxidation state: in a salt it's usually smaller, and in an alloy it also counts how the atoms share the space.", "Our own script averages the atoms' charges, and gives any maximum of the density on a bond between two like atoms of a non-metal or metalloid to those atoms.", "Electrons between the atoms, as in an electride, count as an atom's unless the density has a maximum there."], "caution": "The crystal's structure or ground state is in some doubt; see the notes after the results.", "values": {"mean_charges_e": {"Sr": 1.34, "Ca": 1.34, "Ge": -1.67}, "charges_of_unlike_sites_e": {"Ge1": -1.7, "Ge2": -1.65}, "mean_basin_volumes_Å3": {"Sr": 21.7, "Ca": 15.5, "Ge": 40.1}}, "structure": {"cell": {"a": 8.241, "b": 8.087, "c": 7.802, "beta": 105.58}, "sites": [["Sr", "4e", 0.3009, 0.1759, 0.4159], ["Ca", "2a", 0, 0, 0], ["Ca", "4e", 0.2552, 0.6796, 0.2497], ["Ge", "4e", 0.003, 0.612, 0.888], ["Ge", "4e", 0.4251, 0.5278, 0.6181]], "relaxed_in": "r²SCAN", "starting_structure": "a calculated one from the Alexandria database"}, "ground_state": {"method": "r²SCAN", "program": "our DFT code", "energy_above_hull_meV_per_atom": 20, "magnetic_order": "ferromagnetic", "kind_of_order_is_decided_in_this_method": false}, "notes_on_the_results": {"notes": ["The remaining notes are on the crystal's structure and ground state.", "The magnetic order is undecided, since a rougher run with opposed spins, which are slight within the atomic spheres, ended near or below parallel spins and wasn't followed up. DFT often gives a metal weak moments that the real one lacks, so this one's may not be real."]}, "run_times": {"this_property": ["Our DFT code, r²SCAN single point with Bader charges (18 atoms, 180 k-points, spin-polarised): 2.1 min on 16 vCPUs (AMD EPYC)."]}}